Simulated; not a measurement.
{"formula": "Ti3Ni7P4", "space_group": "C2/m", "property": "optical response and colour of a metal", "method": {"name": "r²SCAN", "program": "dft", "known_error": "In our tests on 21 metals, its reflectance near 633 nm missed the measured one by 4 percentage points in the median, but by 19 to 28 in copper, TiN and AuAl₂, and in an earlier test by 38 in VN."}, "notes": ["The spectrum is that of independent particles, without local fields or spin–orbit coupling. The free electrons' damping isn't calculated, but taken as 0.1 eV. The transitions between bands are smeared by 0.1 eV, and their lifetimes, which would smooth peaks and dips, are left out.", "A reflectance is a flat surface's at normal incidence, and the colour is that of its mirror reflection in daylight. They and ε are means over polarisations. The film is free-standing and has that mean ε, and the sunlight is AM1.5G. The sphere is far smaller than the wavelength, and a value for a range is a mean over photon energy.", "The lowest plasmon is taken as the first energy at which ε₁ rises through zero with an ε₂ under 2, or under 5 if that zero is sharp. The strongest peak of energy loss can lie far higher. Over 8 eV ε₁ often grazes zero, so the plasmon can be many eV wide, and another zero could have counted. Its energy hasn't been tested against measurement."], "structure": {"cell": {"a": 13.511, "b": 3.561, "c": 8.341, "beta": 124.83}, "sites": [["Ti", "2a", 0, 0, 0], ["Ti", "4i", 0.3197, 0, 0.3225], ["Ni", "2c", 0, 0, 0.5], ["Ni", "4i", 0.1692, 0, 0.4305], ["Ni", "4i", 0.3106, 0, 0.9792], ["Ni", "4i", 0.4875, 0, 0.7041], ["P", "4i", 0.1082, 0, 0.8227], ["P", "4i", 0.3397, 0, 0.7453]], "relaxed_in": "r²SCAN", "starting_structure": "a guess, made by putting other elements into another crystal's structure, and relaxing or resizing it with learned potentials"}, "values": {"unscreened_plasma_energy_of_free_electrons_eV": 2.08, "least_unscreened_plasma_energy_over_polarisations_eV": 1.78, "polarisation_of_plasmon_and_onset": "in the direction in which the crystal conducts best", "lowest_plasmon_eV": 20.66, "interband_onset_eV": null, "reflectance_percent": {"450 nm": 51, "550 nm": 53, "633 nm": 55, "650 nm": 55}, "permittivity_at_633_nm": {"ε1": 3.1, "ε2": 24}, "interband_ε2": {"0.5 eV": 53, "0.75 eV": 40, "1 eV": 37, "1.25 eV": 28, "1.5 eV": 25, "2 eV": 23, "3 eV": 16, "5 eV": 7.6}, "colour_CIELAB": {"L*": 78, "a*": 0, "b*": 2, "C*": 2}, "sunlight_absorbed_by_an_opaque_piece_percent": 45, "daylight_through_a_10_nm_film_percent": 21, "width_of_hyperbolic_range_eV": 0.0, "absorption_of_a_small_sphere_in_water_um2_per_um3": {"400 to 700 nm": 13, "700 to 1350 nm": 4.4}, "mean_interband_ε2_from_800_to_2500_nm": 35}, "ground_state": {"method": "r²SCAN", "program": "dft", "energy_above_hull_meV_per_atom": 0, "magnetic_order": "none"}, "notes_on_the_results": {"notes": ["The free electrons' plasma energy is 2.08 eV (2.3 at 8° from c, 2.1 along b and 1.8 nearly perpendicular to the bc plane). The plasmon is given for light polarised in the direction in which the crystal conducts best. That polarisation's ε₁ first rises through zero at 0.65 eV, but with an ε₂ of 49 that is too damped to count as a plasmon. The lowest zero that is sharp, or has little loss, is the plasmon at 20.66 eV.", "For light polarised in the direction in which the crystal conducts best, the ε₂ of the transitions between bands is already over 1 at 0.3 eV, the lowest energy that is looked at, so no onset is given. A clear window, in which it stays under 1 just above the plasmon, is looked for only where the plasmon lies under 5 eV.", "At 633 nm, depending on the polarisation, the reflectance runs from 53 to 58%, a contrast of 5 points.", "The absorption of a small sphere of it in water has no strong, clear peak between 0.5 and 5 eV, but rises to 53 μm² per μm³ by 5 eV. The sphere's plasmon needs ε₁ near −3.5 and a small ε₂.", "From 2.22 eV to 3.59 eV, ε₁ is negative for one polarisation and positive for another, and that is the widest of several such stretches. But to count as hyperbolic it has to be larger in size than ε₂ in both, and no such range is 0.05 eV wide. Within that stretch it comes nearest at 2.56 eV, where ε is −2.3 + 19i at 53° from a and 2.8 + 18i at 19° from c."]}, "run_times": {"this_property": ["r²SCAN single point with independent-particle optics (14 atoms, 384 k-points, 96-point k-mesh for the optics, 196 bands, k·p interpolation between the k-points): 55 s on 16 vCPUs (AMD EPYC)."]}}